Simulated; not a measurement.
{"formula": "Ta2Pt3Se8", "space_group": "Pbam", "property": "point defect", "of": {"defect": "W on Ta's site"}, "method": {"name": "HSE06 supercell at one k-point, with the atoms held where r²SCAN left them after a search in PBEsol, and corrected for its size", "program": "VASP 6.6.1, with our DFT code for the band gap and the permittivities, our DFT code for the step to the valence-band top, and pydefect 0.10.1 for the correction", "known_error": "Twenty donors' levels were 0.13 eV from measured ones on average, but the eight deeper than 0.1 eV were 0.3 off and the worst 1.2. Any check of this hybrid's levels against measurement, here or in the notes, used r²SCAN's step from the supercell's highest filled level to the valence-band top. None was repeated with the hybrid's own step, which is used here. That step is calculated in our DFT code, and is taken to be the same in VASP."}, "notes": ["Charges from +1 to −1 were calculated, in a supercell of 78 atoms whose images lie 10.8 Å apart. There, at one mean-value k-point, away from Γ, VASP relaxed eleven defect structures with PBEsol, and then, with r²SCAN, the best at each charge that the defect held. A relaxation stops, often at its first step in the second functional, once it is predicted to gain under 4 meV more in the first or 8 meV in the second, and that gain is counted. One that runs out of steps may have up to 50 meV left. The size correction (after Kumagai and Oba) uses a static permittivity of 11.7 to 18.6 by axis.", "Only the nearest neighbours are listed, so longer bonds may be left out.", "Spin–orbit coupling is left out, though it is strong in the 5d shell of W, so any level or spin that involves that shell is less sure."], "caution": "Some of these results are doubtful; see the notes after them.", "values": {"host_band_gap_eV": 1.17, "stable_charges": [1, 0], "further_charges_may_be_stable": true, "transition_levels": [{"charges": "+1/0", "above_valence_band_eV": 0.95, "below_conduction_band_eV": 0.22}]}, "structure": {"cell": {"a": 11.07, "b": 15.297, "c": 3.587}, "sites": [["Pt", "2a", 0, 0, 0], ["Pt", "4g", 0.1441, 0.2778, 0], ["Ta", "4h", 0.2006, 0.8749, 0.5], ["Se", "4g", 0.0308, 0.8418, 0], ["Se", "4g", 0.2216, 0.9996, 0], ["Se", "4h", 0.0667, 0.3747, 0.5], ["Se", "4h", 0.2347, 0.7085, 0.5]], "relaxed_in": "r²SCAN", "starting_structure": "a calculated one from the Materials Project"}, "ground_state": {"method": "r²SCAN", "program": "our DFT code", "energy_above_hull_meV_per_atom": 0, "magnetic_order": "none"}, "notes_on_the_results": {"notes": ["VASP then ran HSE06 on four of the defect's structures and on the perfect cell, with the atoms held. Those are the states that were stable in r²SCAN or might become so, with any other spin that lay lowest in PBEsol but that neither of the two could hold, and the hybrid hasn't tested any other charge. The valence-band top is the perfect cell's highest level, moved by HSE06's own step from its k-point to the true top, and the gap of 1.2 eV is HSE06's by our DFT code. These values leave out spin–orbit coupling, which narrows the ground state's gap by 0.05 eV. The step from the perfect cell's highest filled level to the valence-band top is 0.12 eV, by two HSE06 runs in our DFT code on r²SCAN's structures: the perfect supercell at its one k-point, and the crystal's own cell on a k-mesh. Having only one k-point shifts that level, usually downwards through the exact exchange, and counting the step from it cancels that error.", "As the Fermi level rises through the gap, the defect's charge goes from +1 to 0. (+1/0) lies 0.95 eV above the valence-band top and 0.22 eV below the conduction-band bottom. No negative state was found to be stable in the gap (but no starting structure put a second electron into the first one's distortion).", "Counting from the valence-band top, the study from r²SCAN's energies, in the same gap, has (+1/0) at 1.03 eV. That study's energy at a charge of 0 isn't plain r²SCAN's, whose self-interaction tends to spread a carrier. The trapped electron's energy is taken from its orbital, as calculated in the same structure without that carrier. Not all of that study's levels are settled.", "At a charge of +1, it has 6 Se at 2.53 to 2.60 Å and 2 Pt at 2.89 Å, where Ta had 6 Se at 2.57 to 2.65 Å and 2 Pt at 2.90 Å. At a charge of 0, with one unpaired electron and 71% of the atoms' spin on one W, it has 6 Se at 2.54 to 2.59 Å and 2 Pt at 2.91 Å, where Ta had 6 Se at 2.57 to 2.65 Å and 2 Pt at 2.90 Å.", "Where W has a partly filled d or f shell, its levels are less sure, since its structures and spins come from semilocal functionals, and a hybrid too can misplace such a shell. At a charge of −1 the extra electrons spread widely from each of the search's usual starting structures that settled in PBEsol, whose conduction band lies too low. So four distorted starting structures were relaxed again at a k-point where that band lies 0.39 eV higher. None gave a settled structure with those electrons localised in the gap. A DX centre isn't ruled out.", "The remaining notes are on the crystal's structure and ground state.", "At its size, the gap in r²SCAN is typically 20 to 40% too narrow, by our tests, and can be under half the real one."]}, "run_times": {"this_property": ["Our DFT code, r²SCAN single point (26 atoms, 20 k-points): 24 s on 4 vCPUs (AMD EPYC).", "Our DFT code, HSE06 single point with band energies (26 atoms, 24 k-points, bands at 2 k-points): 5.2 min on 32 vCPUs (AMD EPYC).", "Our DFT code, HSE06 single point (26 atoms, 24 k-points): 4.2 min on 32 vCPUs (AMD EPYC).", "Our DFT code, r²SCAN single point with band energies (26 atoms, 32 k-points, bands at 4 k-points): 42 s on 4 vCPUs (AMD EPYC).", "Our DFT code, r²SCAN DFPT Γ-point phonons, permittivity and Born charges with their ground state (26 atoms, 40 k-points, further k-points of its own for the field's response): 15 s on one H100 GPU.", "pydefect, finite-size charge corrections, 18 runs: 2 to 4 s each on 4 vCPUs, summing to 48 s.", "Our DFT code, HSE06 single point of the perfect supercell for the step to the valence-band top (78 atoms, 1 k-point): 1.7 min on 16 vCPUs (Intel Xeon).", "Our DFT code, HSE06 single point with band edges for the step to the valence-band top (26 atoms, 42 k-points): 2.8 min on 16 vCPUs (Intel Xeon).", "Its runs, timed or not, include those on the perfect crystal, and the semilocal search for the defect's structures."]}}